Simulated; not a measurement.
{"formula": "Fe5Ni7", "space_group": "C2/m", "property": "electric field gradients and quadrupole couplings", "method": {"name": "r²SCAN", "program": "our DFT code", "known_error": "In our tests on 74 crystals, none a known magnet or with a U, 83 quadrupole couplings lay typically 10% from the measured ones, but small ones can be far off, and in four salts with nearly degenerate d orbitals Fe's Mössbauer splittings were mostly 1.6 to 3 times too large."}, "notes": ["The gradients are for atoms at rest. Vzz is the tensor's principal value of largest size. A coupling is the size of eQVzz/h, for the isotope's tabulated quadrupole moment Q (Stone, IAEA, INDC(NDS)-0833, 2021). A site's number counts its element's sites in the structure's order.", "The gradient at Ni1, Ni2, Ni3 and Ni4 is less sure than the known error says. In our repeats of gradients over 0.3 × 10²¹ V/m² that passed our other checks, our DFT code's and VASP's sizes differed by over a quarter at 17 of 48 sites of Ni and 12 of 44 of Ir, against 4% of all others.", "The gradients are those of the magnetic state, whose order, uneven filling of the orbitals or slight distortion can give a site a gradient or an asymmetry that the structure's symmetry forbids. Where it makes a site's atoms differ, the largest is given. An NQR line leaves out the hyperfine field of that order, which would split it.", "The remaining notes are on the crystal's structure and ground state.", "r²SCAN puts the magnetic metals Cr, Fe and Co too low in energy beside many of their compounds, so one that has been made can seem unstable, most of all where that element is among its competing phases.", "r²SCAN can give a metal moments that are too large, or that the real one lacks, and can choose the wrong order."], "caution": "Some of these results are doubtful; see the notes after them.", "structure": {"cell": {"a": 10.682, "b": 3.446, "c": 7.235, "beta": 90.55}, "sites": [["Fe", "2a", 0, 0, 0], ["Fe", "4i", 0.1683, 0, 0.2432], ["Fe", "4i", 0.3382, 0, 0.4922], ["Ni", "2c", 0, 0, 0.5], ["Ni", "4i", 0.1658, 0, 0.7507], ["Ni", "4i", 0.3327, 0, 0.9988], ["Ni", "4i", 0.4977, 0, 0.7497]], "relaxed_in": "r²SCAN", "starting_structure": "a calculated one from the Alexandria database"}, "values": {"sites": {"Fe1": {"Vzz_1e21_V_per_m2": -1.83, "asymmetry": 0.68}, "Fe2": {"Vzz_1e21_V_per_m2": -1.64, "asymmetry": 0.76}, "Fe3": {"Vzz_1e21_V_per_m2": -0.76, "asymmetry": 0.98}, "Ni1": {"Vzz_1e21_V_per_m2": -1.15, "asymmetry": 0.24, "Vzz_axis": "at 76° to its shortest bond (to Fe)", "isotope": "61Ni", "quadrupole_coupling_size_MHz": 4.51, "highest_NQR_line_MHz": 2.28}, "Ni2": {"Vzz_1e21_V_per_m2": 2.79, "asymmetry": 0.89, "Vzz_axis": "towards a neighbouring Ni", "isotope": "61Ni", "quadrupole_coupling_size_MHz": 10.9, "highest_NQR_line_MHz": 6.15}, "Ni3": {"Vzz_1e21_V_per_m2": -2.5, "asymmetry": 0.11, "Vzz_axis": "along its bonds to Fe and Ni", "isotope": "61Ni", "quadrupole_coupling_size_MHz": 9.77, "highest_NQR_line_MHz": 4.9}, "Ni4": {"Vzz_1e21_V_per_m2": -2.0, "asymmetry": 0.03, "Vzz_axis": "along its bonds to Fe and Ni", "isotope": "61Ni", "quadrupole_coupling_size_MHz": 7.83, "highest_NQR_line_MHz": 3.92}}}, "ground_state": {"method": "r²SCAN", "program": "our DFT code", "energy_above_hull_meV_per_atom": 46, "magnetic_order": "ferromagnetic"}, "notes_on_the_results": {"notes": ["By Löwdin's projections, Ni2's d orbitals hold 8.81 electrons, and dxy + dx²−y² − (dxz + dyz)/2 − dz² is +0.09, with z along the axis of Vzz; Ni3's d orbitals hold 8.84 electrons, and dxy + dx²−y² − (dxz + dyz)/2 − dz² is −0.06, with z along the axis of Vzz; Ni4's d orbitals hold 8.84 electrons, and dxy + dx²−y² − (dxz + dyz)/2 − dz² is −0.05, with z along the axis of Vzz. These counts move charge from anions to cations, so they compare only between sites with like neighbours, and to about 0.03 electron. A positive imbalance makes Vzz more positive, but uneven p orbitals, which aren't counted, often outweigh it.", "At Fe1, Fe2 and Fe3, a coarser mesh of k-points may change the gradient by up to a quarter, or by 0.04 × 10²¹ V/m² where it is small.", "Where the asymmetry is near 1, Vzz's sign and axis say little."]}, "run_times": {"this_property": ["Our DFT code, r²SCAN single point with electric field gradients, 2 runs (12 atoms, spin-polarised): 80 s (750 k-points) and 2.5 min (1,296 k-points) on 16 vCPUs (AMD EPYC).", "Our DFT code, r²SCAN single point (12 atoms, 750 k-points, spin-polarised): 88 s on 16 vCPUs (AMD EPYC).", "Together these used 84 vCPU-minutes."]}}